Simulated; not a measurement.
{"formula": "YNi3Al9", "space_group": "R32", "property": "surface energy and work function", "of": {"face": "(0 0 0 1)", "termination": "half a plane of Al, with 3 Al at 1.43 Å and 3 Ni at 2.31 Å beneath it as cut"}, "method": {"name": "r²SCAN on a slab", "program": "dft", "known_error": "In our r²SCAN tests, work functions were 0.2 eV too low on average and up to 0.7 (37 faces of 16 crystals), and five elements' mean surface energies within 21% of measurement; compounds' are untested."}, "notes": ["The slab has no spin, so any moment that Ni would take up at the face is left out.", "The surface stress is rough: in our test on one face of a metal, it went from 0.8 to 1.9 N/m with the mesh and the thickness.", "The cut leaves half of one plane on each side, and a face that ends in a whole plane can have very different values.", "The cut breaks 26.4 Al–Al (2.79 to 2.87 Å) and 6.6 Ni–Al (2.31 Å) bonds per nm², for the two new faces together.", "The slab is bare and stoichiometric. A learned potential (PET-OMat) chose its cut and starting positions, from which r²SCAN relaxed it. A reconstruction may have been missed, and no other thickness was tried."], "values": {"surface_energy_J_per_m2": 1.59, "work_function_eV": 4.01, "tensile_surface_stress_averaged_over_directions_N_per_m": -0.4, "outer_atoms_move_out_from_slab_middle_A": {"Al": -0.12}}, "structure": {"cell": {"a": 7.246, "c": 27.264}, "sites": [["Y", "6c", 0, 0, 0.1669], ["Ni", "18f", 0, 0.3397, 0.582], ["Al", "6c", 0, 0, 0.0519], ["Al", "6c", 0, 0, 0.2818], ["Al", "6c", 0, 0, 0.3869], ["Al", "9d", 0.3341, 0, 0], ["Al", "9e", 0.208, 0, 0.5], ["Al", "18f", 0, 0.6708, 0.432]], "relaxed_in": "r²SCAN", "starting_structure": "a calculated one from the Open Quantum Materials Database", "slab": {"atoms": 104, "thickness_A": 18.2, "surface_cell": {"a": 7.25, "b": 12.55, "gamma": 90.0}}}, "ground_state": {"method": "r²SCAN", "program": "dft", "energy_above_hull_meV_per_atom": 0, "magnetic_order": "none"}, "notes_on_the_results": {"notes": ["Another cut of this face gives 1.76 J/m², as the mean of its two sides."]}, "run_times": {"this_property": ["The learned potential PET-OMat, first guess at the structure, which DFT may not use (26 atoms): 11 s on 4 vCPUs (AMD EPYC).", "The learned potential PET-OMat, screening and relaxations of candidate slabs, 4 runs: from 2.3 min (at most 200 atoms, 2 faces) to 6.5 min (at most 112 atoms, 12 faces) on 16 vCPUs (AMD EPYC), summing to 14 min.", "r²SCAN relaxation in a fixed cell, 5 runs (cell with vacuum): from 26 s (52 atoms, 25 k-points, 4 steps) to 4.3 min (104 atoms, 12 k-points, 5 steps) on 16 vCPUs, summing to 10 min.", "r²SCAN single point, 10 runs: from 39 s (26 atoms, 8×8×8 k-mesh) to 3.2 min (104 atoms, 24 k-points, cell with vacuum) on 16 vCPUs, summing to 16 min.", "Together these used 11 vCPU-hours.", "These runs were for 5 cuts of its faces together."]}}